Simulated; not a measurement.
{"formula": "Y2ZrCo9", "space_group": "R-3m", "property": "plasma frequency and Fermi velocity", "method": {"name": "r²SCAN", "program": "The DFT code and BoltzTraP2 26.3.1", "known_error": "In our tests on 28 metals, its plasma frequencies missed the measured ones by 13% in the median and were mostly too high, most of all in the magnets Fe and FeSn, at 1.7 and 2.6 times the measured."}, "notes": ["BoltzTraP2 interpolated the bands from 968 irreducible k-points. The sums over the Fermi surface are at 300 K, without spin–orbit coupling. The plasma frequency is Drude's, unscreened. All electrons are taken to have one mean free path λ, which isn't calculated. Correlations that make electrons heavier are left out.", "These are the figures of the magnetic order that is given, and can change much with that order.", "The remaining notes are on the crystal's structure and ground state.", "r²SCAN puts the magnetic metals Cr, Fe and Co too low in energy beside many of their compounds, so one that has been made can seem unstable, most of all where that element is among its competing phases.", "r²SCAN can give a metal moments that are too large, or that the real one lacks, and can choose the wrong order."], "structure": {"cell": {"a": 4.92, "c": 24.335}, "sites": [["Y", "6c", 0, 0, 0.141], ["Zr", "3a", 0, 0, 0], ["Co", "3b", 0, 0, 0.5], ["Co", "6c", 0, 0, 0.3294], ["Co", "18h", 0.1714, 0.8286, 0.2535]], "relaxed_in": "r²SCAN", "starting_structure": "a calculated one from the Alexandria database"}, "values": {"plasma_frequency_eV": 3.06, "rms_fermi_velocity_1e5_m_per_s": 2.11, "resistivity_times_mean_free_path_1e-16_ohm_m2": 14.8, "lowest_plasma_frequency_eV": 2.76, "highest_plasma_frequency_eV": 3.58, "resistivity_times_mean_free_path_along_best_axis_1e-16_ohm_m2": 12.6, "resistivity_times_mean_free_path_along_worst_axis_1e-16_ohm_m2": 16.2, "spin_polarisation_of_current_percent": 58}, "ground_state": {"method": "r²SCAN", "program": "dft", "energy_above_hull_meV_per_atom": 87, "magnetic_order": "ferromagnetic"}, "notes_on_the_results": {"notes": ["The plasma frequency is 2.76 eV in the ab plane and 3.58 along c, with a root mean square of 3.06.", "The resistivity times λ is 16.2 × 10⁻¹⁶ Ω m² in the ab plane and 12.6 along c, with a harmonic mean of 14.8.", "The mean plasma frequency is 2.72 eV for the majority spin and 1.40 eV for the minority spin, which add in squares. In these sums the two spins have 0.22 and 0.92 states per eV and atom, with root-mean-square velocities of 4.23 and 1.08 × 10⁵ m/s. With one relaxation time, the current's spin polarisation is 58%, in favour of the majority spin."]}, "run_times": {"this_property": ["r²SCAN single point with band energies, 10 runs (12 atoms, 512 k-points, spin-polarised): from 17 s (bands at 58 k-points) to 54 s (bands at 320 k-points) on 16 vCPUs, summing to 6.0 min.", "BoltzTraP2, band interpolation and Boltzmann transport, 4 runs (12 atoms, 21 bands): from 6 s (58 irreducible k-points) to 12 s (968 irreducible k-points) on 4 vCPUs (Intel Xeon), summing to 32 s.", "Together these used 98 vCPU-minutes."]}}